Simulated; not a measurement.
{"formula": "AgGa2Al9", "space_group": "P4/mmm", "property": "orbital make-up of the electronic states", "method": {"name": "r²SCAN, with Löwdin's projections of the states", "program": "our DFT code", "known_error": "In our tests on 61 crystals, our DFT code and VASP agreed within 0.05 eV on a centre and 1 point on a share nine times in ten, but another choice of orbitals often changes a share by 10 to 60% of itself, and typically moves a centre by 0.1 eV, or by 0.3 for an early metal's d and 0.7 for a metal's p."}, "notes": ["Our DFT code projects the states on free atoms' orbitals, made orthogonal by Löwdin's method, and our own script averages over energy, so counts and shares are approximate.", "A shell's centre is the mean energy of the middle 80% of its filled states, over all its element's atoms, and its marks are the means around their 10% and 90% points. Its count includes its share of the bonds, so a formally empty shell has one too.", "Energies are from the Fermi level, and states are counted down to −12 eV, or −17 for Ga 4s, Ga 4p and Al 3p. A shell may have gaps between its marks, so its centre is a mean and needn't be a level. Weight in a distant band can pull a mark far out, and the centre too.", "Densities of states are of both spins, and are converged to about 5%, except beside narrow peaks and in dips. Those at the Fermi level are averaged over about 0.1 eV, so beside a steep edge they take in its tail.", "The rest of the states lies in shells that aren't named, such as most elements' outer s, or in no orbital, as between the atoms. Most metals' empty p shells aren't projected on, so their neighbours' counts and shares take in part of that weight."], "values": {"filled_shells": {"Ag 4d": {"electrons_per_atom": 9.7, "centre_eV": -5.87, "lower_mark_eV": -6.9, "upper_mark_eV": -4.3}, "Ga 4s": {"electrons_per_atom": 1.2, "centre_eV": -5.66, "lower_mark_eV": -10.4, "upper_mark_eV": -1.0}, "Ga 4p": {"electrons_per_atom": 2.1, "centre_eV": -4.39, "lower_mark_eV": -8.9, "upper_mark_eV": -0.7}, "Al 3p": {"electrons_per_atom": 2.0, "centre_eV": -4.41, "lower_mark_eV": -9.0, "upper_mark_eV": -0.8}}, "states_at_the_fermi_level_per_eV_per_atom": 0.41, "mean_states_per_eV_per_atom_in_ranges_from_the_fermi_level": {"−1.5 to 0 eV": 0.37, "−0.3 to 0 eV": 0.36, "0 to 0.3 eV": 0.39, "0 to 1.5 eV": 0.4}, "shares_at_the_fermi_level_percent": {"Al 3p": 53, "Ga 4p": 14, "Ga 4s": 3, "Ag 4d": 2, "the rest": 27}, "states_at_the_fermi_level_per_eV_per_atom_of_its_element": {"Ag 4d": 0.082, "Ga 4s": 0.083, "Ga 4p": 0.35, "Al 3p": 0.29}}, "structure": {"cell": {"a": 4.943, "c": 8.222}, "sites": [["Ag", "1a", 0, 0, 0], ["Ga", "2g", 0, 0, 0.3344], ["Al", "1c", 0.5, 0.5, 0], ["Al", "2e", 0, 0.5, 0.5], ["Al", "2h", 0.5, 0.5, 0.3338], ["Al", "4i", 0, 0.5, 0.1688]], "relaxed_in": "r²SCAN", "starting_structure": "a calculated one from the Alexandria database"}, "ground_state": {"method": "r²SCAN", "program": "our DFT code", "energy_above_hull_meV_per_atom": 134, "magnetic_order": "none"}, "notes_on_the_results": {"notes": ["Within 1.5 eV of the Fermi level the density of states, per eV and atom and averaged over about 0.1 eV, is highest (0.44) at +0.85 eV. Within 1.5 eV of the Fermi level it is lowest (0.34) at −1.00 eV."]}, "run_times": {"this_property": ["Our DFT code, r²SCAN single point with density of states (12 atoms, 245 k-points, 1,352-point k-mesh for the density of states): 7 s on 16 vCPUs (AMD EPYC)."]}}